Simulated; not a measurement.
{"material": "amorphous SiO₂/largely crystalline HfO₂ with an oxide layer of 75% Te and 25% Sr", "family": "dipole layers between amorphous silica and largely crystalline hafnia", "design": {"dopant": "Sr", "codopant": "Te", "share": 75}, "added_cations_1e14_per_cm2": {"Sr": 1.81, "Te": 5.44}, "method": "Learned potentials made this structure. NEP89 quenched the two films, and PET-MAD relaxed them, and then, with every mass set to 25 u, melted the middle of the stack at 5000 K, held it at 3200 K for 4.5 ps, cooled it to 1400 K in 9 ps and then to 100 K, and relaxed it. r²SCAN at 500 eV (PAW, Γ point, dipole correction) then relaxed it for up to 12 steps, towards 0.12 eV/Å. Atoms tagged 0 stayed where the potentials put them, and those tagged 2 moved as one body. The undoped stacks' and crystalline oxides' values were calculated beforehand in the DFT code, with the same PAW files. A threshold shift is the vacuum step of a blank, which is the same stack with a layer of HfO₂, less this stack's.", "check_against_measurements": "This method missed its check: for six elements, differences between mean shifts were 0.32 V off, where 0.25 was allowed and predicting no change gives 0.44. That supports a large change's direction, and not its size. The other quantities are unchecked. Measured with Sr alone, in other stacks: the most negative of five caps of unknown dose (Kirsch et al., Applied Physics Letters, 2008), whose shifts were 0.25 to 0.6 V in size (Sivasubramani et al., VLSI Symposium 2007). No measured shift was compared for Te.", "limits": "There is no silicon channel, gate metal or fixed charge, and the layer was put at the interface by hand. The potentials have no explicit long-range electrostatics. PET-MAD's energies favour large dipoles more than r²SCAN's do, so it probably exaggerates differences between layers. The slab's free faces can set its gap. The melt's height is fixed by an assumed volume for each oxide, which the added thickness mostly repeats.", "note": "This is one small glass. Its step scatters from glass to glass by 0.6 to 1.2 V, depending on the layer, so only the mean of many is a prediction. A state's shares are as the DFT code divides it among the atoms, and another division would give other shares.", "zero_of_the_shifts": "The blank only adds HfO₂ to HfO₂, which should shift nothing, yet its vacuum step lies 0.26 ± 0.05 V from that of the stack with no layer, for an unknown cause. So the zero of these shifts is unsure by about that much, and those from the blank were mostly more negative than the measured ones.", "threshold_shift_of_all_cells_V": {"mean": -0.873, "standard_error": 0.079, "cells": 127, "mean_from_the_stack_with_no_layer": -0.61}, "r2SCAN": {"vacuum_step_hafnia_less_silica_eV": -0.343, "slab_gap_eV": 3.313, "highest_filled_state_shares": {"O": 0.76, "Si": 0.0, "Hf": 0.04, "Sr": 0.0, "Te": 0.19}, "lowest_empty_state_shares": {"O": 0.48, "Si": 0.01, "Hf": 0.07, "Sr": 0.01, "Te": 0.43}, "threshold_shift_V": -1.207, "largest_force_left_eV_per_angstrom": 0.107, "dopants": {"Sr": {"effective_coordination_number": 5.88, "oxygen_bond_angstrom": 2.52, "share_of_its_oxygens_on_Si": 0.5, "share_of_its_oxygens_on_Hf": 0.58}, "Te": {"effective_coordination_number": 3.53, "oxygen_bond_angstrom": 1.951, "share_of_its_oxygens_on_Si": 0.45, "share_of_its_oxygens_on_Hf": 0.36}}, "Si_O_Si_bridges": 40, "oxygens_on_one_Si": 15, "O_O_bonds": 0}, "structure_from_the_learned_potentials": {"cell_angstrom": [10.5, 10.5, 30.0], "elements": "O O Si O O O O O O O Si O O O Si Si O O Si Si O O Si Si O O Si O Si Si O Si Si Si Si Si O Si Si O Si O Si O O O O O Si O O O O O O Si O O O O O O O Si O O Si O O O O O Hf O O Hf O O O O O Hf Hf Hf O Hf O O O O Hf O O O Hf O O Hf Hf O O O O O O O Hf O O O Hf Hf Hf O O O O O O O O Hf O O O Hf Hf Hf O Hf O Hf O O Hf O O O O Hf Hf Hf O O O O O Sr Te Te O Te O O Te O Te O O O O O Sr O Te O", "tags": "0101110100101101000010010111110001110000000001010000111101111101111110002112122122111122222122111122112112122111211221212211211212222112112212211111111111111111111111", "positions_angstrom": [[8.918, 8.432, 8.422], [2.379, 1.1, 14.746], [9.775, 1.052, 7.188], [7.763, 10.135, 10.222], [9.751, 8.584, 10.91], [5.502, 0.767, 11.094], [4.837, 8.443, 8.02], [0.249, 9.324, 13.364], [6.283, 1.078, 8.636], [0.777, 1.049, 6.601], [5.197, 5.386, 13.392], [5.702, 6.305, 5.591], [0.561, 0.335, 11.083], [4.976, 6.739, 10.029], [7.134, 6.383, 6.464], [3.005, 1.512, 13.318], [3.78, 4.45, 5.336], [2.109, 9.531, 5.476], [1.842, 8.138, 6.317], [5.511, 2.351, 7.99], [1.5, 5.684, 17.035], [2.535, 3.349, 7.29], [4.111, 5.93, 5.987], [7.952, 3.919, 10.488], [6.579, 3.515, 7.767], [3.136, 0.305, 12.254], [0.532, 1.458, 9.909], [1.12, 5.099, 12.207], [0.033, 9.577, 11.881], [8.417, 8.663, 9.944], [4.159, 5.885, 7.611], [8.142, 3.76, 7.489], [2.794, 3.078, 8.859], [1.403, 1.164, 16.056], [2.216, 4.308, 13.122], [8.844, 1.235, 15.922], [8.94, 2.442, 6.888], [2.239, 0.499, 6.174], [9.228, 8.556, 6.831], [8.087, 7.658, 6.062], [5.133, 6.892, 8.454], [8.111, 5.044, 6.464], [3.501, 2.99, 6.025], [4.367, 2.756, 9.059], [4.866, 2.257, 6.516], [0.054, 2.813, 10.636], [2.849, 6.98, 5.668], [6.669, 4.886, 10.514], [3.508, 9.333, 8.349], [3.264, 0.193, 7.455], [6.653, 6.576, 8.006], [2.259, 8.384, 7.886], [7.466, 7.498, 10.53], [1.768, 4.456, 14.687], [2.117, 2.744, 12.706], [4.354, 10.116, 11.4], [0.204, 7.961, 6.374], [2.225, 4.26, 9.794], [7.541, 2.334, 10.65], [5.869, 6.493, 12.436], [5.143, 9.053, 12.312], [6.231, 4.155, 13.287], [8.663, 4.085, 9.0], [6.802, 0.956, 10.167], [3.65, 9.66, 9.958], [8.794, 0.339, 17.256], [6.306, 6.417, 10.905], [1.978, 1.71, 9.281], [9.055, 4.562, 11.482], [9.102, 10.183, 6.579], [2.8, 1.732, 5.243], [9.939, 0.973, 8.808], [10.405, 7.848, 24.33], [5.188, 2.422, 20.739], [3.402, 7.458, 19.048], [6.904, 2.6, 24.333], [1.661, 7.646, 20.834], [1.657, 3.893, 24.704], [3.404, 1.125, 22.943], [6.821, 10.148, 19.118], [10.403, 9.1, 22.747], [3.404, 2.599, 24.331], [5.295, 1.002, 19.284], [10.397, 8.781, 20.67], [10.412, 1.641, 15.559], [8.634, 6.17, 19.549], [8.655, 1.454, 24.757], [3.404, 6.376, 22.945], [6.906, 6.375, 22.944], [8.653, 9.143, 24.705], [8.655, 5.263, 23.232], [8.642, 10.186, 21.049], [10.405, 6.377, 22.941], [1.653, 1.452, 24.755], [8.724, 0.809, 19.276], [7.956, 2.58, 16.136], [5.223, 4.994, 21.09], [0.018, 3.4, 20.518], [3.405, 7.849, 24.332], [5.154, 1.453, 24.756], [8.626, 7.669, 20.922], [4.921, 2.547, 18.028], [10.404, 1.126, 22.944], [10.161, 4.772, 19.154], [8.4, 0.26, 14.687], [5.155, 6.703, 24.757], [5.082, 6.22, 19.445], [6.904, 9.098, 22.748], [10.404, 3.85, 22.75], [10.347, 2.017, 19.003], [6.866, 8.797, 20.626], [6.614, 3.534, 17.368], [6.906, 7.848, 24.332], [1.646, 4.881, 21.086], [5.111, 7.748, 20.845], [5.15, 3.894, 24.705], [8.651, 3.895, 24.707], [10.411, 10.009, 19.14], [6.905, 1.126, 22.945], [3.493, 10.488, 19.074], [8.657, 6.702, 24.757], [5.154, 0.012, 23.232], [8.736, 2.394, 20.887], [1.668, 10.186, 21.014], [3.404, 3.849, 22.747], [3.472, 3.6, 20.698], [7.049, 3.478, 20.691], [1.653, 0.013, 23.229], [7.059, 4.72, 19.085], [5.154, 5.263, 23.232], [5.154, 9.143, 24.705], [8.653, 0.014, 23.232], [6.904, 3.848, 22.749], [10.316, 7.336, 19.064], [3.406, 8.986, 20.582], [1.652, 9.144, 24.703], [6.896, 7.272, 19.082], [3.484, 4.82, 19.164], [3.405, 9.098, 22.748], [10.405, 2.599, 24.333], [1.51, 0.772, 18.859], [1.654, 5.263, 23.232], [1.653, 6.703, 24.757], [8.546, 4.984, 21.16], [5.057, 6.03, 14.885], [7.166, 8.129, 14.67], [1.982, 2.117, 17.241], [10.01, 8.924, 15.689], [0.352, 4.707, 10.522], [6.177, 2.383, 14.133], [7.576, 5.412, 16.33], [6.812, 9.639, 13.607], [10.3, 6.664, 15.029], [3.676, 4.983, 12.969], [0.211, 5.08, 15.81], [5.458, 3.198, 15.651], [1.619, 6.264, 19.359], [7.189, 2.19, 18.912], [1.954, 2.391, 20.25], [4.422, 2.269, 13.438], [5.251, 5.502, 17.436], [5.136, 10.248, 21.088], [3.368, 4.027, 16.728], [1.285, 10.287, 16.895], [6.249, 6.735, 16.242], [5.638, 0.204, 14.603]]}, "structure_after_r2SCAN": {"cell_angstrom": [10.5, 10.5, 30.0], "elements": "O O Si O O O O O O O Si O O O Si Si O O Si Si O O Si Si O O Si O Si Si O Si Si Si Si Si O Si Si O Si O Si O O O O O Si O O O O O O Si O O O O O O O Si O O Si O O O O O Hf O O Hf O O O O O Hf Hf Hf O Hf O O O O Hf O O O Hf O O Hf Hf O O O O O O O Hf O O O Hf Hf Hf O O O O O O O O Hf O O O Hf Hf Hf O Hf O Hf O O Hf O O O O Hf Hf Hf O O O O O Sr Te Te O Te O O Te O Te O O O O O Sr O Te O", "tags": "0101110100101101000010010111110001110000000001010000111101111101111110002112122122111122222122111122112112122111211221212211211212222112112212211111111111111111111111", "positions_angstrom": [[8.918, 8.432, 8.422], [2.449, 0.965, 14.728], [9.775, 1.052, 7.188], [7.756, 10.114, 10.194], [9.75, 8.579, 10.896], [5.501, 0.699, 11.093], [4.837, 8.443, 8.02], [0.441, 9.15, 13.291], [6.283, 1.078, 8.636], [0.777, 1.049, 6.601], [5.263, 5.184, 13.339], [5.702, 6.305, 5.591], [0.56, 0.32, 11.081], [4.979, 6.732, 10.03], [7.134, 6.383, 6.464], [3.037, 1.361, 13.28], [3.78, 4.45, 5.336], [2.109, 9.531, 5.476], [1.842, 8.138, 6.317], [5.511, 2.351, 7.99], [1.537, 5.187, 16.998], [2.535, 3.349, 7.29], [4.111, 5.93, 5.987], [7.943, 3.9, 10.486], [6.579, 3.515, 7.767], [3.157, 0.135, 12.252], [0.538, 1.45, 9.913], [1.146, 4.962, 12.237], [0.112, 9.516, 11.852], [8.409, 8.646, 9.948], [4.159, 5.885, 7.611], [8.142, 3.76, 7.489], [2.794, 3.078, 8.859], [1.475, 0.76, 16.029], [2.29, 4.142, 13.066], [8.924, 0.797, 15.876], [8.94, 2.442, 6.888], [2.239, 0.499, 6.174], [9.228, 8.556, 6.831], [8.087, 7.658, 6.062], [5.133, 6.892, 8.454], [8.111, 5.044, 6.464], [3.501, 2.99, 6.025], [4.367, 2.756, 9.059], [4.866, 2.257, 6.516], [0.049, 2.804, 10.622], [2.849, 6.98, 5.668], [6.662, 4.868, 10.467], [3.508, 9.333, 8.349], [3.264, 0.193, 7.455], [6.653, 6.576, 8.006], [2.259, 8.384, 7.886], [7.471, 7.468, 10.528], [1.876, 4.193, 14.643], [2.177, 2.585, 12.612], [4.389, 10.0, 11.384], [0.204, 7.961, 6.374], [2.209, 4.261, 9.774], [7.532, 2.312, 10.641], [5.917, 6.371, 12.456], [5.184, 8.899, 12.212], [6.268, 3.938, 13.151], [8.663, 4.085, 9.0], [6.794, 0.93, 10.168], [3.637, 9.632, 9.94], [8.853, -0.191, 17.146], [6.303, 6.389, 10.91], [1.979, 1.705, 9.272], [9.049, 4.539, 11.479], [9.102, 10.183, 6.579], [2.8, 1.732, 5.243], [9.939, 0.973, 8.808], [10.457, 7.1, 24.293], [5.204, 1.724, 20.603], [3.426, 6.78, 19.02], [6.957, 1.853, 24.295], [1.702, 6.954, 20.792], [1.71, 3.146, 24.667], [3.457, 0.377, 22.906], [6.892, 9.486, 19.064], [10.455, 8.352, 22.709], [3.457, 1.851, 24.293], [5.344, 0.321, 19.158], [10.439, 8.118, 20.617], [10.484, 1.241, 15.557], [8.671, 5.472, 19.498], [8.707, 0.707, 24.72], [3.457, 5.628, 22.908], [6.958, 5.627, 22.907], [8.705, 8.396, 24.667], [8.707, 4.515, 23.195], [8.711, 9.476, 20.988], [10.458, 5.63, 22.904], [1.706, 0.705, 24.718], [8.777, 0.148, 19.218], [8.042, 2.122, 16.127], [5.272, 4.277, 21.081], [0.045, 2.733, 20.47], [3.457, 7.101, 24.295], [5.206, 0.705, 24.719], [8.684, 6.964, 20.864], [5.017, 1.807, 17.823], [10.456, 0.379, 22.907], [10.134, 4.058, 19.084], [8.508, -0.075, 14.553], [5.208, 5.955, 24.719], [5.147, 5.519, 19.446], [6.956, 8.351, 22.711], [10.456, 3.102, 22.713], [10.397, 1.342, 18.973], [6.92, 8.113, 20.575], [6.665, 2.916, 17.344], [6.958, 7.1, 24.294], [1.694, 4.144, 21.054], [5.159, 7.045, 20.812], [5.203, 3.146, 24.668], [8.703, 3.147, 24.669], [10.474, 9.326, 19.037], [6.957, 0.378, 22.908], [3.536, 9.813, 19.021], [8.709, 5.955, 24.72], [5.207, -0.735, 23.194], [8.769, 1.679, 20.838], [1.709, 9.476, 20.973], [3.457, 3.101, 22.71], [3.488, 2.918, 20.659], [7.079, 2.77, 20.659], [1.706, -0.734, 23.192], [7.003, 4.075, 19.078], [5.207, 4.516, 23.195], [5.206, 8.395, 24.668], [8.705, -0.734, 23.194], [6.956, 3.1, 22.712], [10.398, 6.642, 19.036], [3.466, 8.316, 20.549], [1.705, 8.396, 24.666], [6.943, 6.622, 19.038], [3.615, 4.103, 19.103], [3.457, 8.35, 22.71], [10.457, 1.851, 24.295], [1.565, 0.132, 18.799], [1.706, 4.516, 23.195], [1.706, 5.955, 24.72], [8.586, 4.266, 21.106], [5.178, 5.688, 14.882], [7.11, 7.98, 14.753], [2.029, 1.61, 17.294], [10.078, 8.532, 15.546], [0.351, 4.684, 10.557], [6.242, 2.143, 13.987], [7.694, 4.97, 16.418], [6.918, 9.394, 13.584], [10.352, 6.264, 15.03], [3.729, 4.853, 12.88], [0.272, 4.662, 15.742], [5.604, 2.895, 15.558], [1.675, 5.648, 19.293], [7.246, 1.543, 18.858], [2.006, 1.683, 20.202], [4.453, 2.117, 13.404], [5.283, 4.999, 17.377], [5.198, 9.54, 21.024], [3.423, 3.471, 16.668], [1.379, 9.809, 16.736], [6.331, 6.237, 16.328], [5.764, 0.076, 14.497]]}, "run_times": ["melt and quench of 2 cells with the learned potential PET-MAD, 64 runs (166 atoms): 2,461 to 4,590 s each on 4 vCPUs (AMD EPYC, Intel Xeon).", "r²SCAN relaxation, 128 runs (166 atoms): 135 to 1,340 s each on 16 vCPUs (AMD EPYC, Intel Xeon).", "HSE06 single point, 3 runs (166 atoms): 553 to 999 s each on 16 vCPUs (AMD EPYC, Intel Xeon)."]}